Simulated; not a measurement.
{"formula": "La4Ga2O9", "space_group": "P2_1/c", "property": "surface energy and band edges", "of": {"face": "(0 1 1)", "termination": "2 O (out of 3 O), with O at 1.21 Å, O at 1.36 Å, 2 Ga at 1.62 Å, 2 La at 1.97 Å, O (out of 3 O) at 2.12 Å and O at 2.59 Å beneath it as cut"}, "method": {"name": "r²SCAN on a slab, with HSE06 for the band edges that are marked so", "program": "dft", "known_error": "In our tests on ten faces, ionisation energies were on average 0.4 eV off in HSE06 and 0.8 in r²SCAN, and up to 1.1 and 1.7 too low (MgO), and seven faces' affinities 0.3 and 0.4 eV off on average, and up to 0.9 and 1.2; the surface energy is untested."}, "notes": ["Those differ slightly, which adds to the error of any difference between the runs, and can by itself fail a check.", "The band edges are the crystal's own, and leave out the face's states in the gap.", "The cut isn't flat, but goes round some atoms.", "The cut breaks 16.0 La–O (2.43 to 2.91 Å) bonds per nm², for the two new faces together.", "The slab is bare and stoichiometric. A learned potential (PET-OMat) chose its cut and starting positions, from which r²SCAN relaxed it, with its middle held. A reconstruction may have been missed.", "The remaining notes are on the crystal's structure and ground state.", "The gap in r²SCAN is typically 20 to 30% too narrow, by our tests."], "caution": "Some of these results are doubtful; see the notes after them.", "structure": {"cell": {"a": 7.985, "b": 11.212, "c": 11.615, "beta": 109.49}, "sites": [["La", "4e", 0.0222, 0.0982, 0.2867], ["La", "4e", 0.1665, 0.6233, 0.5734], ["La", "4e", 0.336, 0.1242, 0.915], ["La", "4e", 0.4745, 0.5847, 0.1915], ["Ga", "4e", 0.1537, 0.1894, 0.6185], ["Ga", "4e", 0.2787, 0.6922, 0.8704], ["O", "4e", 0.0707, 0.0094, 0.8992], ["O", "4e", 0.0659, 0.7479, 0.883], ["O", "4e", 0.1369, 0.2281, 0.4626], ["O", "4e", 0.2039, 0.037, 0.6776], ["O", "4e", 0.2675, 0.7194, 0.2333], ["O", "4e", 0.2769, 0.5365, 0.8237], ["O", "4e", 0.285, 0.2182, 0.2487], ["O", "4e", 0.4246, 0.0017, 0.105], ["O", "4e", 0.4234, 0.7329, 0.0222]], "relaxed_in": "r²SCAN", "starting_structure": "a measured one from the Crystallography Open Database", "slab": {"atoms": 180, "thickness_A": 23.5, "surface_cell": {"a": 7.99, "b": 16.14, "gamma": 76.1}}}, "values": {"surface_energy_J_per_m2": 1.08, "ionisation_energy_eV": 6.49, "electron_affinity_eV": 2.14, "ionisation_energy_hse06_eV": 7.19, "electron_affinity_hse06_eV": 1.85, "gap_at_face_eV": 3.23, "filled_surface_states_above_valence_top_eV": 0.98, "empty_surface_states_below_conduction_bottom_eV": 0.14, "tensile_surface_stress_averaged_over_directions_N_per_m": 0.3, "outer_atoms_move_out_from_slab_middle_A": {"O": {"least": -1.49, "greatest": -1.25}}}, "ground_state": {"method": "r²SCAN", "program": "dft", "energy_above_hull_meV_per_atom": 0, "magnetic_order": "none"}, "notes_on_the_results": {"notes": ["Relaxing moves O atoms by up to 2.0 Å, so the values are of a face that has rearranged, and may no longer end as it was cut.", "Another cut of this face gives 0.99 J/m²."]}, "run_times": {"this_property": ["The learned potential PET-OMat, first guess at the structure, which DFT may not use (60 atoms): 15 s on 4 vCPUs (AMD EPYC).", "The learned potential PET-OMat, screening and relaxations of candidate slabs, 5 runs: from 13 s (at most 128 atoms) to 20 min (at most 200 atoms, 5 faces) on 16 vCPUs (AMD EPYC), summing to 51 min.", "r²SCAN relaxation in a fixed cell, 8 runs (cell with vacuum): from 65 s (60 atoms, 6 k-points, 7 steps) to 9.3 min (300 atoms, 2 k-points, 6 steps) on 16 vCPUs (AMD EPYC), summing to 25 min.", "r²SCAN single point, 15 runs: from 14 s (60 atoms, 18 k-points) to 5.3 min (300 atoms, 2 k-points, cell with vacuum) on 16 vCPUs (AMD EPYC), summing to 23 min.", "r²SCAN single point with band energies, 6 runs: from 11 s (60 atoms, 6 k-points, bands at 1 k-point) to 12 min (300 atoms, 2 k-points, bands at 10 k-points, cell with vacuum) on 16 vCPUs (AMD EPYC), summing to 32 min.", "HSE06 single point (60 atoms, 6 k-points): 38 s on 32 vCPUs (AMD EPYC).", "HSE06 single point, out of memory (180 atoms, 2 k-points, cell with vacuum): 96 s on 16 vCPUs (AMD EPYC).", "HSE06 single point, 2 runs (120 atoms, 2 k-points, cell with vacuum): 82 min to 2.9 h each on 32 vCPUs.", "HSE06 single point (60 atoms, 4 k-points, cell with vacuum): 68 min on 16 vCPUs (AMD EPYC).", "Together these used 189 vCPU-hours.", "These runs were for 4 cuts of its faces together."]}}